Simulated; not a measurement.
{"formula": "KHF2", "space_group": "I4/mcm", "property": "the optical frequencies, with the atoms that move in each", "method": {"name": "lattice dynamics at Γ, starting from the crystal as relaxed in r²SCAN+D4", "program": "our DFT code", "run_in": "r²SCAN+D4", "as_run": ["Our DFT code calculated the vibrations at Γ from displacements in r²SCAN+D4, for the relaxed crystal."], "in_general": "The harmonic frequencies at the zone centre of the primitive cell are calculated in the ground state's own method and magnetic order, for a metal or an insulator. They leave out the longitudinal shift, anharmonicity and the rest of the zone, so they can't show that a crystal is stable. Against 15 or more crystals' measurements, r²SCAN's and HSE06's highest frequency was typically 2 or 3% off, more if soft. Our DFT code gives the force constants, or VASP the forces on displaced atoms, from which our own scripts take them. The scripts impose the crystal's symmetry and the acoustic sum rule, and find the modes."}, "notes": ["Our DFT code calculated the vibrations at Γ from displacements in r²SCAN+D4, for the relaxed crystal."], "values": {"lowest_optical_vibration_at_Γ_in_cm⁻¹": 99, "highest_vibration_at_Γ_without_the_longitudinal_shift_in_cm⁻¹": 1370}, "structure": {"cell": {"a": 5.598, "c": 6.704}, "sites": [["K", "4a", 0, 0, 0.25], ["H", "4d", 0, 0.5, 0], ["F", "8h", 0.1438, 0.6438, 0]], "relaxed_in": "r²SCAN+D4", "starting_structure": "a measured one from the Crystallography Open Database"}, "notes_on_the_results": {"notes": ["Optical vibrations at Γ in cm⁻¹, each with the element that has the largest share of its kinetic energy: 99 (×2, 52% K), 124 (97% F), 139 (×2, 69% F), 149 (64% K), 160 (100% F), 160 (×2, 52% F), 169 (50% K), 194 (×2, 78% F), 215 (64% F), 640 (100% F), 650 (100% F), 1212 (×2, 98% H), 1235 (98% H), 1287 (97% H), 1370 (×2, 98% H). In a polar crystal these are the transverse frequencies.", "Each element's frequency in cm⁻¹, if one of its atoms moved in every primitive cell, all in step, with the other atoms held, as a root mean square over sites and directions: K 134, H 1267 and F 326. The root mean square of all the frequencies at Γ, with the three acoustic ones as zero, is 678 cm⁻¹."]}, "run_times": {"this_calculation": ["Our DFT code, r²SCAN+D4 finite-difference Γ-point phonons with their ground state (8 atoms, 5×5×5 k-mesh): 23 s on 16 vCPUs (AMD EPYC)."]}}